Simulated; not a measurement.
{"formula": "ZnTe", "space_group": "P6_3mc", "property": "point defect", "of": {"defect": "Al on Zn's site"}, "method": {"name": "HSE06 supercell at one k-point, with the atoms held where r²SCAN+rVV10 left them after a search in PBEsol, and corrected for its size", "program": "VASP 6.6.1, with our DFT code for the band gap and the permittivities, and pydefect 0.10.1 for the correction", "known_error": "Twenty donors' levels were 0.13 eV from measured ones on average, but the eight deeper than 0.1 eV were 0.3 off and the worst 1.2."}, "notes": ["Charges from +1 to −1 were calculated, in a supercell of 48 atoms whose images lie 11.1 Å apart. There, at one mean-value k-point, away from Γ, VASP relaxed twelve defect structures with PBEsol, and then, with r²SCAN+rVV10, the best at each charge that the defect held. A relaxation stops, often at its first step in the second functional, once it is predicted to gain under 4 meV more in the first or 8 meV in the second, and that gain is counted. One that runs out of steps may have up to 50 meV left. The size correction (after Kumagai and Oba) uses a static permittivity of 9.8 to 10.3 by axis.", "The remaining notes are on the crystal's structure and ground state.", "A real form can lie above another if it is made at high pressure or temperature. DFT can also misrank two forms, as r²SCAN puts rutile above anatase, and hcp Co above bcc.", "The gap in r²SCAN+rVV10 is typically 20 to 30% too narrow, by our tests.", "With spin–orbit coupling a gap in r²SCAN+rVV10 is usually too narrow, so it needn't be nearer the real one than the gap without."], "caution": "Some of these results are doubtful; see the notes after them.", "structure": {"cell": {"a": 4.288, "c": 7.065}, "sites": [["Zn", "2b", "1/3", "2/3", 0], ["Te", "2b", "1/3", "2/3", 0.3732]], "relaxed_in": "r²SCAN+rVV10", "starting_structure": "a measured one from the Crystallography Open Database"}, "values": {"host_band_gap_eV": 2.34, "stable_charges": [1, -1], "transition_levels": [{"charges": "+1/-1", "above_valence_band_eV": 2.12, "below_conduction_band_eV": 0.23}]}, "ground_state": {"method": "r²SCAN+rVV10", "program": "our DFT code", "energy_above_hull_meV_per_atom": 6, "magnetic_order": "none"}, "notes_on_the_results": {"notes": ["VASP then ran HSE06 on four of the defect's structures and on the perfect cell, with the atoms held. Those are the states that were stable in r²SCAN or might become so, and the hybrid hasn't tested any other charge. The valence-band top is the perfect cell's highest level, moved by r²SCAN's step from its k-point to the true top, and the gap of 2.3 eV is HSE06's by our DFT code. These values leave out spin–orbit coupling, which narrows the ground state's gap by 0.28 eV.", "As the Fermi level rises through the gap, the defect's charge goes from +1 to −1. (+1/−1) lies 2.12 eV above the valence-band top and 0.23 eV below the conduction-band bottom. It takes more than one electron at once (negative U), and there the charge 0 lies 0.21 eV higher by a hydrogen-like estimate.", "Counting from the valence-band top, the study from r²SCAN+rVV10's energies, in the same gap, has (+1/−1) at 2.05 eV.", "At a charge of +1, it has 4 Te at 2.63 Å, where Zn had 4 Te at 2.63 Å. At a charge of −1, it has 5 Te at 2.76 to 3.36 Å and 2 Zn at 2.94 to 3.00 Å, where Zn had 4 Te at 2.63 Å (of which 1 Te is now 4.47 Å away), and lies 2.1 Å off the site.", "At a charge of −1 it has moved so far that it is really an interstitial beside a vacancy. Only the nearest neighbours are listed, so longer bonds may be left out.", "The remaining notes are on the crystal's structure and ground state.", "The crystal lies 6 meV per atom above another structure of this formula, a measured one (COD 1540181) in space group F-43m."]}, "run_times": {"this_property": ["Our DFT code, r²SCAN single point, 2 runs (4 atoms): 5 s (108 k-points) and 8 s (486 k-points) on 4 vCPUs (AMD EPYC).", "Our DFT code, r²SCAN single point with band energies, 3 runs (4 atoms): from 5 s (108 k-points, bands at 3 k-points) to 9 s (108 k-points, bands at 64 k-points) on 4 vCPUs (AMD EPYC), summing to 21 s.", "Our DFT code, HSE06 single point with band energies (4 atoms, 108 k-points, bands at 2 k-points): 36 s on 16 vCPUs (AMD EPYC).", "Our DFT code, r²SCAN DFPT Γ-point phonons, permittivity and Born charges with their ground state (4 atoms, 196 k-points, 600-point k-mesh for the density and further k-points of its own for the field's response): 79 s on 4 vCPUs (AMD EPYC).", "pydefect, finite-size charge corrections, 19 runs: 2 to 4 s each on 4 vCPUs (AMD EPYC), summing to 50 s.", "Its runs, timed or not, include those on the perfect crystal, and the semilocal search for the defect's structures."]}}